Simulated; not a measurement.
{"formula": "InAs", "space_group": "F-43m", "property": "point defect", "of": {"defect": "Ir on In's site"}, "method": {"name": "r²SCAN+rVV10 supercell at one k-point, searched from several starting structures in PBEsol, corrected for its size, and set against HSE06's band edges, with the energies of the states that are stable or nearly so from a larger supercell of 128 atoms", "program": "VASP 6.6.1, with our DFT code for the band edges and the permittivity, and pydefect 0.10.1 for the correction", "known_error": "Twenty-nine levels of Ti to Cu, nearly all in tetrahedral semiconductors, were 0.2 eV from measured ones on average, but both in gaps of over 3.5 eV were 0.8 too high; formation energies were 0.5 eV off for Schottky and Frenkel pairs, nearly all in halides, and a like calculation of neutral oxygen vacancies was 0.8 eV off; those tests had no larger supercell and no 4d or 5d guest. This method failed a later check on impurities in Ge, which was that check's only host with a gap under 1 eV. It missed 7 of 21 measured levels, and we allowed at most a fifth. With each missed one put at a band edge, it was off by 24% of the gap on average, and a guess of mid-gap by 23%. That leaves out 9 more, which it hadn't settled or hadn't been run for."}, "notes": ["Charges from +2 to −4 were calculated, in a supercell of 54 atoms whose images lie 12.9 Å apart. There, at one mean-value k-point, away from Γ, VASP relaxed 24 defect structures with PBEsol, and then, with r²SCAN+rVV10, the best at each charge that the defect held. A relaxation stops, often at its first step in the second functional, once it is predicted to gain under 4 meV more in the first or 8 meV in the second, and that gain is counted. One that runs out of steps may have up to 50 meV left. The size correction (after Kumagai and Oba) uses a static permittivity of 14.9, from our DFT code's perturbation theory with r²SCAN. That functional gives this crystal a direct gap of only 0.15 eV, so the permittivity is a rough one, from a coarse k-mesh that avoids the points of high symmetry.", "Spin–orbit coupling is left out, though it is strong in the 5d shell of Ir, so any level or spin that involves that shell is less sure."], "caution": "Some of these results are doubtful; see the notes after them.", "structure": {"cell": {"a": 6.082}, "sites": [["In", "4a", 0, 0, 0], ["As", "4c", 0.25, 0.25, 0.25]], "relaxed_in": "r²SCAN+rVV10", "starting_structure": "a measured one from the Crystallography Open Database"}, "values": {"host_band_gap_eV": 0.43, "stable_charges": [2, 1, 0], "transition_levels": [{"charges": "+2/+1", "above_valence_band_eV": 0.09, "below_conduction_band_eV": 0.34}, {"charges": "+1/0", "above_valence_band_eV": 0.41, "below_conduction_band_eV": 0.02}], "formation_energy_with_fermi_level_at_valence_band_top_eV": {"+2": 2.11, "+1": 2.2, "0": 2.6, "-1": 3.5}, "formation_energy_with_fermi_level_in_mid_gap_eV": 2.41, "growth_for_these_energies": {"favours_the_defect": "most", "chemical_potentials_from_elements_at_0_K_eV": {"Ir": -0.57, "In": -0.17}, "in_equilibrium_with": ["solid IrAs₂ from the Materials Project", "solid IrIn₃ from the Materials Project"]}, "unpaired_electrons": {"+2": 0, "+1": 1, "0": 0}}, "ground_state": {"method": "r²SCAN+rVV10", "program": "our DFT code", "energy_above_hull_meV_per_atom": 0, "magnetic_order": "none"}, "notes_on_the_results": {"notes": ["Aligned by the mean electrostatic potential, HSE06's valence-band top lies 0.14 eV below r²SCAN+rVV10's, and its conduction-band bottom 0.16 eV above r²SCAN+rVV10's, whose gap is 0.13 eV with the supercell's settings. Unless it is said below, a deep level stays put while those edges move, so its depth changes by that edge's shift.", "With r²SCAN+rVV10, VASP also relaxed the states that are stable or nearly so in a larger supercell, of 128 atoms whose images lie 17.2 Å apart, and corrected them likewise. That changed their energies by −0.14 eV at +2, +0.03 eV at +1, +0.17 eV at 0 and +0.19 eV at −1. The results include those changes, while the structures and any other state's energy are the first cell's. Counting from the valence-band top, the first cell alone gave (+1/0) at 0.27 eV. A still larger cell might move (+2/+1) and (+1/0) by up to as much again, either way.", "No negative state was found to be stable in the gap (though the crossing (0/−1) lies only 0.47 eV inside the conduction band).", "At a charge of 0, it has 4 As at 2.39 Å, where In had 4 As at 2.63 Å. At a charge of +1, with one unpaired electron and 56% of the atoms' spin on one Ir, it has 4 As at 2.40 Å, where In had 4 As at 2.63 Å. At a charge of +2, it has 4 As at 2.39 Å, where In had 4 As at 2.63 Å.", "Where Ir has a partly filled d or f shell, its levels are less sure, since r²SCAN misplaces such a shell. That near the valence-band top, and at so high a charge, (+2/+1) may not lie in the gap at all, given the error of the correction for the cell's size.", "With the Fermi level at the valence-band top, the formation energy is 4.58 eV at a charge of −2, 6.28 eV at −3 and 8.42 eV at −4. By these runs those charges are never stable, and in a larger cell the defect may not keep them.", "The level (+2/+1) lies inside r²SCAN's own valence band, and would leave the gap if it moved with that edge to HSE06's. Each charge's spin was chosen at a k-point that splits degenerate levels, and in PBEsol unless another came close there, so a higher one may be the true one. An electron that might trap itself beside it wasn't sought. Only the nearest neighbours are listed, so longer bonds may be left out.", "The functionals r²SCAN+rVV10, HSE06 and DD-RSH-CAM agree that this defect can turn positive (a donor level), and that it is stable at a charge of +2, +1 and 0. A level counts here however deep it is, and needn't dope the crystal. Further charges may be stable in HSE06. Of the levels that can be compared, (+2/+1) differs most: r²SCAN+rVV10, HSE06 and DD-RSH-CAM put it 21%, 28% and 26% of the way up their gaps, and differ by 7% of the gap. Levels that aren't settled in HSE06 are left out of this comparison, and the functionals may differ more on those. These results aren't independent: each hybrid starts from r²SCAN+rVV10's structures and spins and tries no other charge, and r²SCAN+rVV10 takes HSE06's band edges.", "Across a series of dopants on In's site in this crystal, r²SCAN+rVV10 and HSE06 only partly agree on the trend of the levels that both give as values. Among 14 dopants, 27 pairs of those levels have the same charges and lie at least 5% of the gap apart in some functional, and both put 20 of these pairs in the same order. That leaves out any level that one of them doesn't settle, on which they may agree less. On whether a dopant can turn positive, negative, both or neither anywhere in the gap, they agree for 20 of the 21 whose stable charges both give. DD-RSH-CAM has too few of those levels to be compared.", "The remaining notes are on the crystal's structure and ground state.", "In r²SCAN+rVV10, a gap as narrow as this crystal's is often half the real one, or less."]}, "run_times": {"this_property": ["Our DFT code, r²SCAN single point, 2 runs (2 atoms): 2 s (6×6×6 k-mesh) and 6 s (9×9×9 k-mesh) on 4 vCPUs (AMD EPYC 9R45).", "Our DFT code, r²SCAN single point with band energies, 4 runs (2 atoms, 7×7×7 k-mesh): from 3 s (bands at 2 k-points) to 5 s (bands at 4 k-points) on 4 vCPUs, summing to 16 s.", "Our DFT code, HSE06 single point with band energies, 2 runs (2 atoms, 7×7×7 k-mesh): 5 s (bands at 1 k-point) and 17 s (bands at 2 k-points) on 16 vCPUs (AMD EPYC).", "Our DFT code, r²SCAN DFPT permittivity and Born charges with their ground state (2 atoms, 5×5×5 k-mesh): 16 s on 4 vCPUs (Intel Xeon Platinum 8488C).", "Our DFT code, r²SCAN DFPT Γ-point phonons with their ground state (2 atoms, 5×5×5 k-mesh): 31 s on 4 vCPUs (Intel Xeon Platinum 8259CL).", "pydefect, finite-size charge corrections, 30 runs: 2 to 4 s each on 4 vCPUs (AMD EPYC), summing to 85 s.", "Its runs, timed or not, include those on the perfect crystal, and any on an element, but not those behind its hull of competing phases."]}}